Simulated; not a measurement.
{"formula": "Na3Np2PuSe6", "space_group": "C2/m", "property": "effective masses", "method": {"name": "r²SCAN+rVV10 without spin–orbit coupling or phonons, as the bare bands' conductivity masses, averaged over each edge's carriers at 300 K", "program": "The DFT code and BoltzTraP2 26.3.1", "known_error": "We have no test on magnets or on bands as narrow as its electrons', whose masses depend strongly on the functional, and whose real carriers often hop as small polarons."}, "notes": ["A carrier's mass is the harmonic mean over directions.", "The distance to the next band is the least at one k-point, among the states within 0.1 eV of the edge.", "A density-of-states mass is that of one band with both spins which would hold as many carriers.", "The moments are held in their order, which a real crystal may have lost at 300 K. Another order, even of nearly the same energy, can halve or double a heavy mass.", "In reality an actinide's 5f bands are much changed by spin–orbit coupling and by correlation, which are left out, so the figures for any edge that is made of them are only a rough guide.", "Coordinates of k are in the reciprocal axes of the conventional cell.", "The remaining notes are on the crystal's structure and ground state.", "A partly filled 5f shell has several states in r²SCAN, and a calculation can end in one that is up to 0.1 eV per atom above the lowest, with another gap and another ranking of the magnetic orders.", "The ground state's moments on neptunium and plutonium are the spins alone, without the orbital moments that spin–orbit coupling brings. The real moments on neptunium and plutonium, and their order, may be quite different, or they may vanish.", "r²SCAN puts the filled 5f levels of neptunium and plutonium too high and the empty ones too low, so the real gap may be much wider than r²SCAN's.", "r²SCAN+rVV10 can choose the wrong magnetic order, or give one to a crystal that really has none."], "caution": "Some of these results are doubtful; see the notes after them.", "values": {"electron_mass_mₑ": 4.4, "electron_masses_by_direction_mₑ": {"along b": 2.4, "at 7° from a": 4.7, "at 7° from the normal to the ab plane": 25}, "electron_density_of_states_mass_mₑ": 6.9, "effective_density_of_conduction_states_at_300_K_per_cm3": 4.5e+20, "conduction_bottom_at": "near k = (0.36, 0.44, −0.42)", "distance_to_the_next_conduction_band_of_its_spin_eV": 0.0, "distance_to_the_conduction_bottom_of_the_other_spin_eV": 0.8, "hole_mass_mₑ": 1.7, "hole_masses_by_direction_mₑ": {"along b": 1.1, "along a": 1.2, "normal to the ab plane": 34}, "hole_density_of_states_mass_mₑ": 2.7, "effective_density_of_valence_states_at_300_K_per_cm3": 1.1e+20, "valence_top_at": "zone-boundary point k = (0, 0, 0.5)", "distance_to_the_next_valence_band_of_its_spin_eV": 0.0, "distance_to_the_valence_top_of_the_other_spin_eV": 1.63}, "structure": {"cell": {"a": 7.334, "b": 12.683, "c": 7.259, "beta": 109.71}, "sites": [["Na", "2a", 0, 0, 0], ["Na", "4g", 0, 0.333, 0], ["Np", "4h", 0, 0.1665, 0.5], ["Pu", "2d", 0, 0.5, 0.5], ["Se", "4i", 0.2462, 0, 0.7381], ["Se", "8j", 0.2453, 0.3336, 0.7375]], "relaxed_in": "r²SCAN+rVV10", "starting_structure": "a calculated one from the Alexandria database"}, "ground_state": {"method": "r²SCAN+rVV10", "program": "dft", "energy_above_hull_meV_per_atom": 0, "magnetic_order": "ferromagnetic", "kind_of_order_is_decided_in_this_method": false}, "notes_on_the_results": {"notes": ["HSE06 puts the conduction bottom at zone-boundary point k = (0.5, 0.5, −0.5), so the electrons' masses may differ from these.", "HSE06 puts the valence top at Γ, so the holes' masses may differ from these.", "The gap of these bands, 0.63 eV, is well under HSE06's, 1.50, so their edges may be other states than the real ones, or have other shapes.", "The remaining notes are on the crystal's structure and ground state.", "The magnetic order is undecided, since the lowest states are too close to rank with confidence."]}, "run_times": {"this_property": ["r²SCAN+rVV10 single point with band energies, 7 runs (12 atoms, 150 k-points, spin-polarised): from 3.5 min (bands at 2 k-points) to 12 min (bands at 320 k-points) on 16 vCPUs, summing to 41 min.", "BoltzTraP2, band interpolation and Boltzmann transport (12 atoms, 10 bands, 633 irreducible k-points): 31 s on 4 vCPUs (Intel Xeon).", "Together these used 11 vCPU-hours."]}}